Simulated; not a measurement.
{"formula": "CsInNpSe3", "space_group": "P2_1/m", "property": "orbital make-up of the electronic states", "method": {"name": "r²SCAN+rVV10, with Löwdin's projections of the states", "program": "our DFT code", "known_error": "In our tests on 61 crystals, our DFT code and VASP agreed within 0.05 eV on a centre and 1 point on a share nine times in ten, but another choice of orbitals often changes a share by 10 to 60% of itself, and typically moves a centre by 0.1 eV, or by 0.3 for an early metal's d and 0.7 for a metal's p."}, "notes": ["Our DFT code projects the states on free atoms' orbitals, made orthogonal by Löwdin's method, and our own script averages over energy, so counts and shares are approximate.", "A shell's centre is the mean energy of the middle 80% of its filled states, over all its element's atoms, and its marks are the means around their 10% and 90% points. Its count includes its share of the bonds, so a formally empty shell has one too.", "Energies are from the Fermi level, and states are counted down to −12 eV, or −17 for Cs 5p, In 5s, In 5p, Np 6d and Se 4p. A shell may have gaps between its marks, so its centre is a mean and needn't be a level. Weight in a distant band can pull a mark far out, and the centre too.", "In reality the 5f states of Np are much changed by spin–orbit coupling and by correlation, which are left out, so their figures are only a rough guide.", "Densities of states are of both spins, and are converged to about 5%, except beside narrow peaks and in dips. Those at the Fermi level are averaged over about 0.1 eV, so beside a steep edge they take in its tail.", "The empty d shell of Cs isn't projected on, though those of Ca, Sr and Ba are. So the other atoms' figures take in part of that weight, and can read up to about a fifth higher than they would beside one of those three.", "The rest of the states lies in shells that aren't named, such as most elements' outer s, or in no orbital, as between the atoms. Most metals' empty p shells aren't projected on, so their neighbours' counts and shares take in part of that weight.", "The d shell of Np is wide enough to take in part of the neighbours' states, so its weight in the filled states and at the Fermi level can be too high.", "These states are calculated without spin–orbit coupling, which would split Cs 5p, In 5p and Se 4p.", "The remaining notes are on the crystal's structure and ground state.", "A partly filled 5f shell has several states in r²SCAN, and a calculation can end in one that is up to 0.1 eV per atom above the lowest, with another gap and another ranking of the magnetic orders.", "The ground state's moments on neptunium are the spins alone, without the orbital moments that spin–orbit coupling brings. The real moments on neptunium, and their order, may be quite different, or they may vanish.", "r²SCAN puts the filled 5f levels of neptunium too high and the empty ones too low, which can close a gap, and then makes its magnetic order unreliable.", "r²SCAN+rVV10 can give a metal moments that are too large, or that the real one lacks, and can choose the wrong order."], "caution": "The crystal's structure or ground state is in some doubt; see the notes after the results.", "structure": {"cell": {"a": 9.139, "b": 4.101, "c": 11.538, "beta": 108.37}, "sites": [["Cs", "2e", 0.2394, 0.25, 0.2854], ["In", "2e", 0.1216, 0.25, 0.5708], ["Np", "2e", 0.6472, 0.25, 0.1527], ["Se", "2e", 0.1166, 0.25, 0.8019], ["Se", "2e", 0.5854, 0.25, 0.8922], ["Se", "2e", 0.6667, 0.25, 0.4099]], "relaxed_in": "r²SCAN+rVV10", "starting_structure": "a calculated one from the Alexandria database"}, "values": {"filled_shells": {"Cs 5p": {"electrons_per_atom": 6.0, "centre_eV": -9.2, "lower_mark_eV": -9.5, "upper_mark_eV": -9.0}, "In 5s": {"electrons_per_atom": 1.2, "centre_eV": -5.13, "lower_mark_eV": -9.0, "upper_mark_eV": -0.9}, "In 5p": {"electrons_per_atom": 1.6, "centre_eV": null, "lower_mark_eV": null, "upper_mark_eV": -1.2}, "Np 6d": {"electrons_per_atom": 2.1, "centre_eV": null, "lower_mark_eV": null, "upper_mark_eV": -1.8}, "Np 5f": {"electrons_per_atom": 4.1, "centre_eV": -1.0, "lower_mark_eV": -2.3, "upper_mark_eV": -0.4}, "Se 4p": {"electrons_per_atom": 4.6, "centre_eV": -2.72, "lower_mark_eV": -4.2, "upper_mark_eV": -1.6}}, "states_at_the_fermi_level_per_eV_per_atom": 0.28, "mean_states_per_eV_per_atom_in_ranges_from_the_fermi_level": {"−1.5 to 0 eV": 0.55, "−0.3 to 0 eV": 0.36, "0 to 0.3 eV": 0.25, "0 to 1.5 eV": 0.43}, "shares_at_the_fermi_level_percent": {"Np 5f": 47, "Se 4p": 33, "In 5s": 7, "In 5p": 5, "Np 6d": 4, "the rest": 3}, "states_at_the_fermi_level_per_eV_per_atom_of_its_element": {"In 5s": 0.12, "In 5p": 0.087, "Np 6d": 0.077, "Np 5f": 0.81, "Se 4p": 0.19}}, "ground_state": {"method": "r²SCAN+rVV10", "program": "our DFT code", "energy_above_hull_meV_per_atom": 58, "magnetic_order": "ferromagnetic", "kind_of_order_is_decided_in_this_method": false}, "notes_on_the_results": {"notes": ["Part of In 5p lies far down, among the s bands, which pull its lower mark down to −12.8 eV, and can pull its centre too, which comes out at −4.36 eV, so neither is given as a value.", "Part of Np 6d lies far down, among the s bands, which pull its lower mark down to −12.8 eV, and can pull its centre too, which comes out at −4.28 eV, so neither is given as a value.", "Within 1.5 eV of the Fermi level the density of states, per eV and atom and averaged over about 0.1 eV, is highest (1.75) at −0.85 eV. It stays above half of that from −0.97 to −0.73 eV. Within 1.5 eV of the Fermi level it is lowest (0.048) at +0.65 eV.", "The remaining notes are on the crystal's structure and ground state.", "The magnetic order is undecided, since the lowest states are too close to rank with confidence."]}, "run_times": {"this_property": ["Our DFT code, r²SCAN+rVV10 single point with density of states (12 atoms, 144 k-points, 768-point k-mesh for the density of states, spin-polarised): 13 min on 16 vCPUs (Intel Xeon).", "Our DFT code, r²SCAN+rVV10 single point with density of states (12 atoms, 390 k-points, 768-point k-mesh for the density of states, spin-polarised): 8.6 min on 32 vCPUs (Intel Xeon).", "Together these used 7.9 vCPU-hours."]}}